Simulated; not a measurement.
{"formula": "TiNbSbO6", "space_group": "P-1", "property": "orbital make-up of the electronic states", "method": {"name": "r²SCAN, with Löwdin's projections of the states", "program": "our DFT code", "known_error": "In our tests on 61 crystals, our DFT code and VASP agreed within 0.05 eV on a centre and 1 point on a share nine times in ten, but another choice of orbitals often changes a share by 10 to 60% of itself, and typically moves a centre by 0.1 eV, or by 0.3 for an early metal's d and 0.7 for a metal's p."}, "notes": ["Our DFT code projects the states on free atoms' orbitals, made orthogonal by Löwdin's method, and our own script averages over energy, so counts and shares are approximate.", "A shell's centre is the mean energy of the middle 80% of its filled states, over all its element's atoms, and its marks are the means around their 10% and 90% points. Its count includes its share of the bonds, so a formally empty shell has one too.", "What a shell has below the lowest energy that is counted, as in the 2s bands of N, O and F, is left out, so its count can be short.", "Energies are from the valence-band top, and states are counted down to −12 eV, or −17 for Sb 5s. A shell may have gaps between its marks, so its centre is a mean and needn't be a level. Weight in a distant band can pull a mark far out, and the centre too.", "The shares of the highest filled and the lowest empty state are means over any states that are degenerate with them. Those within 0.3 eV can differ, since a flatter band nearby can outweigh that state.", "The rest of the states lies in shells that aren't named, such as most elements' outer s, or in no orbital, as between the atoms. Most metals' empty p shells aren't projected on, so their neighbours' counts and shares take in part of that weight.", "These states are calculated without spin–orbit coupling, which would split Sb 5p.", "The remaining notes are on the crystal's structure and ground state.", "The gap in r²SCAN is typically 20 to 30% too narrow, by our tests."], "values": {"filled_shells": {"Ti 3d": {"electrons_per_atom": 1.9, "centre_eV": -3.59, "lower_mark_eV": -5.3, "upper_mark_eV": -1.6}, "Nb 4d": {"electrons_per_atom": 2.5, "centre_eV": -4.22, "lower_mark_eV": -5.5, "upper_mark_eV": -2.0}, "Sb 5s": {"electrons_per_atom": 1.6, "centre_eV": -5.84, "lower_mark_eV": -9.1, "upper_mark_eV": -0.5}, "Sb 5p": {"electrons_per_atom": 1.4, "centre_eV": -3.62, "lower_mark_eV": -5.7, "upper_mark_eV": -0.5}, "O 2p": {"electrons_per_atom": 4.9, "centre_eV": -2.98, "lower_mark_eV": -5.4, "upper_mark_eV": -1.1}}, "shares_within_0.3_eV_of_the_valence_band_top_percent": {"O 2p": 56, "Sb 5s": 21, "Sb 5p": 17, "Ti 3d": 2, "Nb 4d": 2, "the rest": 2}, "shares_within_0.3_eV_of_the_conduction_band_bottom_percent": {"Ti 3d": 56, "Nb 4d": 32, "O 2p": 7, "Sb 5p": 4, "the rest": 2}, "shares_of_the_highest_filled_state_percent": {"O 2p": 54, "Sb 5s": 25, "Sb 5p": 17, "Ti 3d": 1, "Nb 4d": 1, "the rest": 2}, "shares_of_the_lowest_empty_state_percent": {"Ti 3d": 59, "Nb 4d": 35, "Sb 5p": 3, "O 2p": 2, "the rest": 1}}, "structure": {"cell": {"a": 4.847, "b": 5.523, "c": 8.641, "alpha": 91.48, "beta": 106.28, "gamma": 90.81}, "sites": [["Ti", "2i", 0.0691, 0.3227, 0.152], ["Nb", "2i", 0.4107, 0.1816, 0.848], ["Sb", "2i", 0.3011, 0.7439, 0.5014], ["O", "2i", 0.0952, 0.9237, 0.7768], ["O", "2i", 0.1754, 0.4317, 0.7751], ["O", "2i", 0.2211, 0.6531, 0.0603], ["O", "2i", 0.3397, 0.1536, 0.0622], ["O", "2i", 0.3501, 0.4164, 0.3616], ["O", "2i", 0.4852, 0.0853, 0.6358]], "relaxed_in": "r²SCAN", "starting_structure": "a calculated one from the Materials Project"}, "ground_state": {"method": "r²SCAN", "program": "our DFT code", "energy_above_hull_meV_per_atom": 7, "magnetic_order": "none"}, "run_times": {"this_property": ["Our DFT code, r²SCAN single point with density of states (18 atoms, 90 k-points, 840-point k-mesh for the density of states): 59 s on 16 vCPUs (AMD EPYC)."]}}